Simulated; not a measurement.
{"formula": "HfZr2Ti", "space_group": "I-4m2", "property": "relaxed structure and formation energy", "method": {"name": "r²SCAN", "program": "dft", "known_error": "On alloys and other crystals with few anions or none in our tests, it missed measured formation enthalpies by 0.05 eV per atom and volumes by 1.5% on average. Its competing phases and elements may have used any of our builds. Put on one zero, their energies agreed within 0.13 meV per atom in nine of ten, but about one magnetic run in fifty ended in another state."}, "notes": ["A learned potential took the relaxation's first steps, and DFT finished it. No distortion of lower symmetry was looked for, except any that an order of spins or orbitals brings, so the crystal may be unstable against one.", "The values with spin–orbit coupling rest on a further run, with no atom moved and the spins started along c. All the others leave it out.", "The hull is built from a list of measured and predicted phases of these elements, in the same method. Most of those were relaxed by a learned potential and then loosely by DFT, which in a few left the potential's cell as it was.", "In our tests the cohesive energies of 22 transition metals missed by 0.4 eV per atom on average, and a compound carries its elements' errors in proportion.", "The states at the Fermi level are averaged over about 0.1 eV.", "A label such as Zr1 counts that element's sites, in the structure's order.", "The formation energy is relative to hcp Hf, ω-Zr (lower in r²SCAN than its usual form) and ω-Ti (lower in r²SCAN than its usual form).", "Our list of phases has no other structure of this formula, so none was compared."], "caution": "Some of these results are doubtful; see the notes after them.", "structure": {"cell": {"a": 4.433, "c": 8.81}, "sites": [["Hf", "2a", 0, 0, 0], ["Zr", "2b", 0, 0, 0.5], ["Zr", "2c", 0, 0.5, 0.25], ["Ti", "2d", 0, 0.5, 0.75]], "relaxed_in": "r²SCAN", "before_relaxation": {"source": "a calculated one from the Alexandria database", "space_group": "I-4m2", "cell": {"a": 4.395, "c": 8.918}, "sites": [["Hf", "2a", 0, 0, 0], ["Zr", "2b", 0, 0, 0.5], ["Zr", "2c", 0, 0.5, 0.25], ["Ti", "2d", 0, 0.5, 0.75]]}}, "values": {"formation_energy_eV_per_atom": 0.104, "energy_above_hull_meV_per_atom": 127, "cohesive_energy_eV_per_atom": 5.5, "band_gap_eV": 0.0, "states_at_fermi_level_per_eV_per_atom": 1.33, "unenhanced_sommerfeld_coefficient_mJ_per_K2_per_mol_of_atoms": 3.14, "density_g_per_cm3": 7.84, "volume_Å3_per_atom": 21.64, "magnetic_order": "ferromagnetic", "kind_of_order_is_decided_in_this_method": false, "net_moment_μB_per_formula_unit": 0.53, "formation_energy_with_spin_orbit_eV_per_atom": 0.101, "band_gap_with_spin_orbit_eV": 0.0, "states_at_fermi_level_with_spin_orbit_per_eV_per_atom": 1.35, "dimensions_of_bonding": 3, "is_polar": false, "nearest_neighbours_Å": {"Hf–Ti": 3.12, "Hf–Zr": 3.12, "Zr–Zr": 3.12}, "neighbours": {"Hf": "8 Zr (4 at 3.12 and 4 at 3.13 Å) and 4 Ti at 3.12 Å [cuboctahedron]", "Zr1": "4 Zr at 3.12 Å, 4 Ti at 3.12 Å and 4 Hf at 3.13 Å [cuboctahedron]", "Zr2": "4 Hf at 3.12 Å, 4 Zr at 3.12 Å and 4 Ti at 3.13 Å [cuboctahedron]", "Ti": "4 Hf at 3.12 Å and 8 Zr (4 at 3.12 and 4 at 3.13 Å) [cuboctahedron]"}, "lowest_mixture_of_other_formulas": [{"formula": "HfZr2", "space_group": "P6/mmm", "share_of_atoms": 0.75, "formation_energy_eV_per_atom": -0.03, "structure_is_from": "OQMD"}, {"formula": "Ti", "share_of_atoms": 0.25}], "energy_above_that_mixture_meV_per_atom": 127}, "notes_on_the_results": {"notes": ["The magnetic order is undecided, since the lowest states are too close to rank with confidence. DFT often gives a metal weak moments that the real one lacks, so this one's may not be real."]}, "run_times": {"relaxation_and_ground_state": ["The learned potential PET-MAD, first guess at the structure, which DFT may not use (4 atoms): 12 s on 4 vCPUs (Intel Xeon).", "r²SCAN single point, 7 runs: from 9 s (4 atoms, 400 k-points, light settings) to 55 s (8 atoms, 216 k-points, spin-polarised, light settings) on 4 vCPUs (Intel Xeon), summing to 2.4 min.", "r²SCAN single point (8 atoms, 1,728 k-points, spin-polarised): 2.1 min on 16 vCPUs (Intel Xeon).", "r²SCAN relaxation (4 atoms, 432 k-points, spin-polarised, 5 steps): 46 s on 4 vCPUs (Intel Xeon).", "r²SCAN relaxation, 3 runs (spin-polarised): from 62 s (4 atoms, 15×15×15 k-mesh, 5 steps) to 4.0 min (8 atoms, 1,728 k-points, 4 steps) on 16 vCPUs (Intel Xeon), summing to 6.2 min.", "r²SCAN single point (8 atoms, 196 k-points, spin-polarised, light settings): 1.7 min on 4 vCPUs (Intel Xeon).", "r²SCAN single point (8 atoms, 256 k-points, spin-polarised, light settings): 39 s on 16 vCPUs (AMD EPYC).", "r²SCAN single point with band energies (4 atoms, 3,456 k-points, bands at 307 k-points, spin-polarised): 30 s on 16 vCPUs (Intel Xeon).", "r²SCAN single point with density of states (4 atoms, 2,025 k-points, spin-polarised): 22 s on 16 vCPUs (Intel Xeon).", "r²SCAN+SOC single point with density of states (4 atoms, 2,025 k-points): 54 s on 16 vCPUs (Intel Xeon).", "Together these used 3.2 vCPU-hours."]}}